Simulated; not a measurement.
{"formula": "Sb2Se3", "space_group": "Pnma", "property": "relaxed structure and ground state", "method": {"name": "r²SCAN+D4", "program": "dft", "in_general": "The crystal is relaxed with density functional theory in a plane-wave PAW code, using r²SCAN+D4, with spin. That is r²SCAN, a meta-GGA functional, with the D4 correction for dispersion forces. DFT starts from a learned potential's guess (PET-MAD or PET-OMat) where that lies near the starting structure, and from the starting structure too where the guess goes far. A few collinear magnetic orders are tried wherever a moment survives, and the relaxation keeps the starting symmetry unless such an order lowers it. All this is at 0 K, for perfectly ordered crystals, without zero-point energy, spin–orbit coupling or a Hubbard U. D4 adds an attraction between pairs of atoms, whose strength goes by their elements, their numbers of neighbours and their estimated charges, and a term for triples. For many elements the pairs' strength can change abruptly with the number of neighbours, which put steps of up to 40 meV per atom in the energies of their measured crystals as we scaled the cells. Such steps turned up with Be, Na, Mg, K, Ca, Cr, Mn, Fe, Co, Ni, Rb, Sr, Tc, Ru, Pd, In, Sn, Cs, Ba, Eu, Re, Os, Tl and Pb, though seldom with some of them. Smaller ones, of up to about 7 meV per atom, also turned up with some of the other elements, most often Mo and W."}, "structure": {"cell": {"a": 12.098, "b": 3.989, "c": 11.634}, "sites": [["Sb", "4c", 0.0322, 0.25, 0.1709], ["Sb", "4c", 0.3565, 0.25, 0.962], ["Se", "4c", 0.0524, 0.25, 0.6282], ["Se", "4c", 0.2094, 0.25, 0.3071], ["Se", "4c", 0.372, 0.25, 0.5541]], "relaxed_in": "r²SCAN+D4", "starting_structure": "a measured one from the Crystallography Open Database", "before_relaxation": {"space_group": "Pnma", "cell": {"a": 11.68, "b": 3.98, "c": 11.58}, "sites": [["Sb", "4c", 0.0305, 0.25, 0.172], ["Sb", "4c", 0.3522, 0.25, 0.9603], ["Se", "4c", 0.0534, 0.25, 0.6268], ["Se", "4c", 0.2132, 0.25, 0.3065], ["Se", "4c", 0.3698, 0.25, 0.5566]]}}, "values": {"volume_Å3_per_atom": 28.08, "density_g_per_cm3": 5.68, "formation_energy_eV_per_atom": -0.287, "band_gap_eV": 1.14, "least_direct_gap_eV": 1.17, "magnetic_order": "none"}, "measured": ["Measured at an unlisted temperature: a = 11.680 Å, b = 3.980 Å and c = 11.580 Å (Zeitschrift für anorganische und allgemeine Chemie 263, 280, 1953; COD 1537807). The relaxed volume is 4.3% larger. In the measured cell, the relaxed fractional coordinates put every atom within 0.06 Å of its measured place."], "notes_on_the_results": {"notes": ["Relaxed Sb₂Se₃: space group Pnma, 20 atoms in the primitive cell, 28.08 Å³ per atom, 5.68 g/cm³", "Neighbours: Sb1 has 6 Se (3 at 2.66 to 2.68 and 3 at 3.24 to 3.26 Å) [SbSe₃ trigonal pyramid]. Sb2 has 5 Se (1 at 2.59, 2 at 2.80 and 2 at 2.99 Å) [SbSe₅ square pyramid; 2 more Se at 3.57 Å]. Se1 has 5 Sb (1 at 2.59, 2 at 2.99 and 2 at 3.24 Å). Se2 has 3 Sb (1 at 2.66 and 2 at 2.80 Å). Se3 has 3 Sb (2 at 2.68 and 1 at 3.26 Å, the nearest two 96° apart). The shortest Sb–Sb distance is 3.99 Å.", "The strongest bonds, judged by their lengths, form chains, and the shortest contact between those is Sb–Se at 3.26 Å.", "Formation energy: −0.287 eV per atom, from rhombohedral Sb (space group R-3m) and trigonal Se (space group P3_121).", "Magnetism: no moments survive from a start with parallel spins.", "Band gap (r²SCAN+D4): 1.14 eV, indirect, from a point near k = (0, 0, 0.17) to a point near k = (0, 0, 0.33). At their nearest, the two edges' k-points lie 0.09 Å⁻¹ apart. The least direct gap is 1.17 eV, at a point near k = (0, 0, 0.22). Here k is in the reciprocal axes of the conventional cell."]}, "run_times": {"this_calculation": ["r²SCAN+D4 single point (20 atoms, 20 k-points, spin-polarised): 2.9 min on 4 vCPUs (Intel Xeon).", "r²SCAN+D4 relaxation, 2 runs (20 atoms): 1.9 min (84 k-points, 4 steps) and 2.0 min (20 k-points, 10 steps) on 16 vCPUs (Intel Xeon).", "r²SCAN+D4 single point with band energies, 2 runs (20 atoms, 20 k-points): 34 s (bands at 29 k-points) and 40 s (bands at 43 k-points) on 16 vCPUs (Intel Xeon).", "r²SCAN+D4 single point with band energies (20 atoms, 20 k-points, bands at 14 k-points): 35 s on 4 vCPUs (Intel Xeon).", "Together these used 96 vCPU-minutes."]}}